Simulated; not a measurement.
{"formula": "FeRh4Zn2Ga", "space_group": "P4/mmm", "property": "orbital make-up of the electronic states", "method": {"name": "r²SCAN, with Löwdin's projections of the states", "program": "our DFT code", "known_error": "In our tests on 61 crystals, our DFT code and VASP agreed within 0.05 eV on a centre and 1 point on a share nine times in ten, but another choice of orbitals often changes a share by 10 to 60% of itself, and typically moves a centre by 0.1 eV, or by 0.3 for an early metal's d and 0.7 for a metal's p."}, "notes": ["Our DFT code projects the states on free atoms' orbitals, made orthogonal by Löwdin's method, and our own script averages over energy, so counts and shares are approximate.", "A shell's centre is the mean energy of the middle 80% of its filled states, over all its element's atoms, and its marks are the means around their 10% and 90% points. Its count includes its share of the bonds, so a formally empty shell has one too.", "In our tests against measurement (in arXiv:1505.05245 and arXiv:2007.11150), r²SCAN put the d states of Zn and Cd 1.6 to 3.2 eV too high.", "Energies are from the Fermi level, and states are counted down to −12 eV, or −17 for Zn 3d, Ga 4s and Ga 4p. A shell may have gaps between its marks, so its centre is a mean and needn't be a level. Weight in a distant band can pull a mark far out, and the centre too.", "Densities of states are of both spins, and are converged to about 5%, except beside narrow peaks and in dips. Those at the Fermi level are averaged over about 0.1 eV, so beside a steep edge they take in its tail.", "The rest of the states lies in shells that aren't named, such as most elements' outer s, or in no orbital, as between the atoms. Most metals' empty p shells aren't projected on, so their neighbours' counts and shares take in part of that weight.", "The remaining notes are on the crystal's structure and ground state.", "r²SCAN puts the magnetic metals Cr, Fe and Co too low in energy beside many of their compounds, so one that has been made can seem unstable, most of all where that element is among its competing phases.", "r²SCAN can give a metal moments that are too large, or that the real one lacks, and can choose the wrong order."], "structure": {"cell": {"a": 4.22, "c": 5.978}, "sites": [["Fe", "1a", 0, 0, 0], ["Rh", "4i", 0, 0.5, 0.251], ["Zn", "1b", 0, 0, 0.5], ["Zn", "1c", 0.5, 0.5, 0], ["Ga", "1d", 0.5, 0.5, 0.5]], "relaxed_in": "r²SCAN", "starting_structure": "a calculated one from the Open Quantum Materials Database"}, "values": {"filled_shells": {"Fe 3d": {"electrons_per_atom": 6.4, "centre_eV": -3.72, "lower_mark_eV": -5.2, "upper_mark_eV": -1.3}, "Rh 4d": {"electrons_per_atom": 8.6, "centre_eV": -2.39, "lower_mark_eV": -5.0, "upper_mark_eV": -0.8}, "Zn 3d": {"electrons_per_atom": 10.0, "centre_eV": -6.98, "lower_mark_eV": -7.2, "upper_mark_eV": -6.0}, "Ga 4s": {"electrons_per_atom": 1.2, "centre_eV": -7.31, "lower_mark_eV": -9.1, "upper_mark_eV": -3.1}, "Ga 4p": {"electrons_per_atom": 2.4, "centre_eV": -3.95, "lower_mark_eV": -6.9, "upper_mark_eV": -1.1}}, "states_at_the_fermi_level_per_eV_per_atom": 0.33, "mean_states_per_eV_per_atom_in_ranges_from_the_fermi_level": {"−1.5 to 0 eV": 1.04, "−0.3 to 0 eV": 0.4, "0 to 0.3 eV": 0.28, "0 to 1.5 eV": 0.42}, "shares_at_the_fermi_level_percent": {"Rh 4d": 69, "Fe 3d": 10, "Ga 4p": 5, "Ga 4s": 1, "Zn 3d": 1, "the rest": 15}, "states_at_the_fermi_level_per_eV_per_atom_of_its_element": {"Fe 3d": 0.27, "Rh 4d": 0.46, "Zn 3d": 0.012, "Ga 4s": 0.028, "Ga 4p": 0.12}}, "ground_state": {"method": "r²SCAN", "program": "our DFT code", "energy_above_hull_meV_per_atom": 12, "magnetic_order": "ferromagnetic"}, "notes_on_the_results": {"notes": ["Within 1.5 eV of the Fermi level the density of states, per eV and atom and averaged over about 0.1 eV, is highest (1.44) at −0.95 eV. Within 1.5 eV of the Fermi level it is lowest (0.15) at +0.60 eV."]}, "run_times": {"this_property": ["Our DFT code, r²SCAN single point with density of states (8 atoms, 486 k-points, 2,816-point k-mesh for the density of states, spin-polarised): 38 s on 16 vCPUs (AMD EPYC)."]}}